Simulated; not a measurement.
{"material": "amorphous SiO₂/largely crystalline HfO₂ with an oxide layer of 75% V and 25% Ca", "family": "dipole layers between amorphous silica and largely crystalline hafnia", "design": {"dopant": "Ca", "codopant": "V", "share": 75}, "added_cations_1e14_per_cm2": {"Ca": 1.81, "V": 5.44}, "method": "Learned potentials made this structure. NEP89 quenched the two films, and PET-MAD relaxed them, and then, with every mass set to 25 u, melted the middle of the stack at 5000 K, held it at 3200 K for 4.5 ps, cooled it to 1400 K in 9 ps and then to 100 K, and relaxed it. r²SCAN at 500 eV (PAW, Γ point, dipole correction) then relaxed it for up to 12 steps, towards 0.12 eV/Å. Atoms tagged 0 stayed where the potentials put them, and those tagged 2 moved as one body. The undoped stacks' and crystalline oxides' values were calculated beforehand in the DFT code, with the same PAW files. A threshold shift is the vacuum step of a blank, which is the same stack with a layer of HfO₂, less this stack's.", "check_against_measurements": "This method missed its check: for six elements, differences between mean shifts were 0.32 V off, where 0.25 was allowed and predicting no change gives 0.44. That supports a large change's direction, and not its size. The other quantities are unchecked. No measured shift was compared for Ca. No measured shift was compared for V.", "limits": "There is no silicon channel, gate metal or fixed charge, and the layer was put at the interface by hand. The potentials have no explicit long-range electrostatics. PET-MAD's energies favour large dipoles more than r²SCAN's do, so it probably exaggerates differences between layers. The slab's free faces can set its gap. The melt's height is fixed by an assumed volume for each oxide, which the added thickness mostly repeats.", "note": "This is one small glass. Its step scatters from glass to glass by 0.6 to 1.2 V, depending on the layer, so only the mean of many is a prediction. A state's shares are as the DFT code divides it among the atoms, and another division would give other shares.", "zero_of_the_shifts": "The blank only adds HfO₂ to HfO₂, which should shift nothing, yet its vacuum step lies 0.26 ± 0.05 V from that of the stack with no layer, for an unknown cause. So the zero of these shifts is unsure by about that much, and those from the blank were mostly more negative than the measured ones.", "threshold_shift_of_all_cells_V": {"mean": -0.392, "standard_error": 0.072, "cells": 125, "mean_from_the_stack_with_no_layer": -0.116}, "r2SCAN": {"vacuum_step_hafnia_less_silica_eV": -1.879, "slab_gap_eV": 1.594, "highest_filled_state_shares": {"O": 0.94, "Si": 0.04, "Hf": 0.0, "V": 0.0, "Ca": 0.02}, "lowest_empty_state_shares": {"O": 0.25, "Si": 0.0, "Hf": 0.03, "V": 0.72, "Ca": 0.0}, "threshold_shift_V": 0.777, "largest_force_left_eV_per_angstrom": 0.114, "dopants": {"Ca": {"effective_coordination_number": 4.18, "oxygen_bond_angstrom": 2.3, "share_of_its_oxygens_on_Si": 0.33, "share_of_its_oxygens_on_Hf": 0.44}, "V": {"effective_coordination_number": 4.02, "oxygen_bond_angstrom": 1.731, "share_of_its_oxygens_on_Si": 0.04, "share_of_its_oxygens_on_Hf": 0.88}}, "Si_O_Si_bridges": 45, "oxygens_on_one_Si": 6, "O_O_bonds": 0}, "structure_from_the_learned_potentials": {"cell_angstrom": [10.5, 10.5, 29.0], "elements": "O Si O Si O O Si Si O Si O Si O O O O Si O O O O Si Si O O O Si O O O O O Si O O O O Si O O O O Si O O Si Si Si O O O Si O O Si O O O O O O Si Si O O O O O Si Si Si Si O O O O O Hf O Hf O Hf O O O O Hf O O O Hf O O O Hf Hf O O O O O Hf O O O Hf O O O O O Hf Hf Hf Hf Hf Hf O O Hf O O O O Hf Hf O Hf O O Hf O Hf O O O O Hf Hf Hf O O O O O V O V V Ca V O Ca O O O O V O O O V O O O O O O O", "tags": "1100011110000011101010000110011010101000100101000000110010011111111111001212111211112212122112111112212212221221121221222122121222221111221212111111111111111111111111111", "positions_angstrom": [[4.992, 0.077, 11.527], [6.565, 2.765, 10.829], [5.775, 4.204, 5.331], [0.482, 7.724, 5.974], [7.397, 4.171, 7.341], [2.695, 3.663, 9.733], [6.624, 10.431, 11.434], [0.124, 8.819, 12.023], [9.363, 1.459, 12.332], [7.151, 4.893, 5.894], [1.87, 5.605, 8.209], [2.647, 4.184, 8.22], [4.549, 8.046, 6.232], [10.038, 4.964, 7.206], [7.287, 2.754, 9.411], [5.827, 6.366, 10.851], [4.98, 6.956, 9.611], [0.224, 9.252, 5.43], [7.819, 7.562, 9.292], [6.677, 8.81, 7.345], [7.018, 1.517, 11.739], [1.114, 0.074, 5.882], [10.056, 5.0, 5.574], [2.691, 8.866, 8.135], [0.391, 0.531, 7.25], [9.578, 8.452, 10.852], [2.162, 3.163, 11.179], [0.072, 7.45, 7.55], [1.223, 1.496, 5.101], [10.066, 6.06, 9.667], [2.939, 1.802, 11.639], [8.544, 4.627, 5.07], [3.564, 9.427, 9.383], [0.797, 4.043, 5.094], [5.019, 2.555, 10.46], [3.434, 2.932, 5.385], [7.042, 10.092, 9.87], [5.918, 7.465, 6.863], [4.088, 4.281, 7.484], [10.306, 6.548, 5.092], [2.851, 9.084, 10.78], [8.363, 1.619, 7.436], [0.286, 5.98, 8.23], [0.662, 2.618, 11.046], [2.669, 10.062, 5.936], [6.863, 5.704, 11.894], [9.507, 0.617, 8.058], [7.537, 9.067, 8.69], [5.611, 6.534, 8.155], [2.092, 7.518, 5.922], [8.942, 9.605, 8.163], [4.738, 3.371, 6.288], [10.022, 8.708, 13.516], [9.801, 1.051, 9.605], [7.131, 2.637, 7.825], [1.788, 3.089, 7.348], [8.331, 6.277, 11.586], [5.706, 2.26, 7.058], [6.842, 6.506, 5.926], [6.522, 5.942, 13.492], [4.965, 8.586, 9.443], [10.386, 1.192, 11.105], [2.765, 7.572, 11.327], [3.42, 6.667, 10.092], [1.232, 7.585, 11.87], [0.626, 10.32, 11.601], [7.193, 9.484, 12.546], [3.72, 0.533, 9.336], [4.151, 1.225, 10.765], [8.965, 7.074, 10.323], [1.808, 2.898, 5.71], [3.081, 8.616, 6.57], [8.52, 3.072, 16.873], [1.976, 8.832, 23.926], [7.04, 0.317, 18.265], [5.476, 8.83, 23.922], [8.946, 7.778, 20.023], [0.29, 6.886, 19.87], [5.502, 7.738, 19.909], [3.727, 2.433, 23.488], [7.649, 0.912, 15.398], [3.893, 1.246, 19.79], [5.742, 2.379, 19.754], [5.414, 5.183, 20.215], [3.729, 3.902, 22.097], [7.228, 3.901, 22.106], [3.164, 5.502, 13.607], [1.985, 6.389, 23.871], [4.535, 4.091, 14.056], [0.226, 3.905, 22.11], [7.226, 2.428, 23.493], [1.355, 0.22, 17.17], [5.543, 10.434, 20.266], [8.976, 6.388, 23.878], [3.773, 6.541, 19.793], [1.868, 4.14, 18.438], [5.367, 8.882, 16.269], [7.244, 5.056, 18.45], [3.815, 7.928, 18.089], [1.98, 3.581, 23.918], [7.23, 1.176, 21.907], [8.871, 9.321, 18.595], [3.735, 6.43, 21.912], [0.219, 1.179, 21.912], [1.395, 5.851, 14.472], [5.479, 5.02, 22.394], [0.224, 9.151, 22.112], [7.229, 6.429, 21.916], [7.311, 8.118, 18.176], [3.725, 9.15, 22.106], [8.974, 3.58, 23.926], [8.809, 2.159, 14.011], [9.242, 4.15, 18.587], [3.728, 7.682, 23.499], [5.574, 9.22, 18.483], [0.226, 7.684, 23.506], [8.976, 5.021, 22.402], [6.016, 2.402, 17.145], [5.478, 1.137, 23.858], [7.226, 7.681, 23.502], [3.725, 1.176, 21.906], [2.203, 0.065, 20.136], [7.228, 9.148, 22.108], [5.478, 6.386, 23.872], [2.183, 9.378, 18.543], [0.225, 2.433, 23.496], [3.426, 2.863, 18.736], [5.477, 10.264, 22.389], [0.228, 6.431, 21.92], [8.974, 8.832, 23.93], [1.975, 10.268, 22.395], [5.474, 3.578, 23.919], [7.258, 6.592, 19.786], [0.268, 8.594, 18.522], [10.301, 1.218, 15.045], [9.003, 5.254, 20.291], [1.975, 1.141, 23.863], [8.975, 10.268, 22.396], [5.407, 4.07, 18.351], [1.979, 5.021, 22.396], [0.34, 3.08, 18.977], [8.972, 1.138, 23.869], [8.552, 10.448, 20.242], [9.33, 0.847, 17.725], [9.98, 3.743, 14.11], [0.265, 4.759, 15.25], [3.776, 5.296, 18.166], [10.338, 0.31, 16.466], [7.518, 1.681, 16.927], [7.893, 8.953, 14.423], [3.95, 7.924, 16.257], [9.692, 5.852, 15.847], [0.487, 7.786, 15.282], [3.956, 10.489, 18.222], [6.862, 4.111, 11.644], [3.618, 7.109, 12.616], [1.224, 3.992, 16.46], [7.212, 1.29, 20.011], [2.142, 7.808, 19.949], [2.474, 8.678, 16.018], [0.209, 5.632, 18.331], [6.061, 4.576, 14.642], [2.352, 4.353, 12.24], [9.516, 9.258, 16.301], [2.032, 5.256, 20.215], [8.215, 2.516, 19.587], [5.882, 4.822, 16.274], [7.158, 3.344, 14.322], [4.002, 6.543, 15.32]]}, "structure_after_r2SCAN": {"cell_angstrom": [10.5, 10.5, 29.0], "elements": "O Si O Si O O Si Si O Si O Si O O O O Si O O O O Si Si O O O Si O O O O O Si O O O O Si O O O O Si O O Si Si Si O O O Si O O Si O O O O O O Si Si O O O O O Si Si Si Si O O O O O Hf O Hf O Hf O O O O Hf O O O Hf O O O Hf Hf O O O O O Hf O O O Hf O O O O O Hf Hf Hf Hf Hf Hf O O Hf O O O O Hf Hf O Hf O O Hf O Hf O O O O Hf Hf Hf O O O O O V O V V Ca V O Ca O O O O V O O O V O O O O O O O", "tags": "1100011110000011101010000110011010101000100101000000110010011111111111001212111211112212122112111112212212221221121221222122121222221111221212111111111111111111111111111", "positions_angstrom": [[5.025, 0.034, 11.584], [6.645, 2.68, 10.858], [5.775, 4.204, 5.331], [0.482, 7.724, 5.974], [7.397, 4.171, 7.341], [2.763, 3.632, 9.711], [6.652, 10.348, 11.434], [0.185, 8.9, 11.97], [9.476, 1.511, 12.386], [7.151, 4.893, 5.894], [1.87, 5.605, 8.209], [2.647, 4.184, 8.22], [4.549, 8.046, 6.232], [10.038, 4.964, 7.206], [7.268, 2.727, 9.401], [5.85, 6.232, 10.81], [4.986, 6.915, 9.619], [0.224, 9.252, 5.43], [7.839, 7.572, 9.31], [6.677, 8.81, 7.345], [7.13, 1.402, 11.686], [1.114, 0.074, 5.882], [10.056, 5.0, 5.574], [2.691, 8.866, 8.135], [0.391, 0.531, 7.25], [9.728, 8.421, 10.777], [2.258, 3.132, 11.159], [0.072, 7.45, 7.55], [1.223, 1.496, 5.101], [10.07, 6.028, 9.669], [2.931, 1.714, 11.599], [8.544, 4.627, 5.07], [3.59, 9.41, 9.371], [0.797, 4.043, 5.094], [5.064, 2.534, 10.61], [3.434, 2.932, 5.385], [7.017, 10.075, 9.846], [5.918, 7.465, 6.863], [4.088, 4.281, 7.484], [10.306, 6.548, 5.092], [2.859, 9.085, 10.768], [8.363, 1.619, 7.436], [0.286, 5.98, 8.23], [0.718, 2.692, 11.046], [2.669, 10.062, 5.936], [6.938, 5.627, 11.835], [9.507, 0.617, 8.058], [7.537, 9.067, 8.69], [5.611, 6.534, 8.155], [2.092, 7.518, 5.922], [8.942, 9.605, 8.163], [4.738, 3.371, 6.288], [10.052, 8.824, 13.44], [9.803, 1.103, 9.602], [7.131, 2.637, 7.825], [1.788, 3.089, 7.348], [8.368, 6.316, 11.599], [5.706, 2.26, 7.058], [6.842, 6.506, 5.926], [6.504, 5.804, 13.421], [4.973, 8.544, 9.48], [10.426, 1.268, 11.083], [2.85, 7.602, 11.393], [3.43, 6.647, 10.15], [1.348, 7.684, 12.063], [0.682, 10.382, 11.518], [7.206, 9.32, 12.478], [3.825, 0.508, 9.343], [4.205, 1.174, 10.797], [9.002, 7.078, 10.311], [1.808, 2.898, 5.71], [3.081, 8.616, 6.57], [9.128, 2.804, 16.659], [2.516, 8.492, 23.796], [7.568, -0.013, 18.128], [6.016, 8.49, 23.792], [9.475, 7.447, 19.887], [0.831, 6.572, 19.753], [6.012, 7.412, 19.738], [4.267, 2.093, 23.358], [8.118, 0.703, 15.348], [4.435, 0.924, 19.67], [6.266, 2.044, 19.683], [5.95, 4.868, 20.098], [4.269, 3.562, 21.967], [7.768, 3.561, 21.976], [3.706, 5.38, 13.446], [2.525, 6.049, 23.741], [4.868, 3.776, 14.055], [0.766, 3.565, 21.98], [7.766, 2.088, 23.363], [1.894, -0.043, 17.102], [6.102, 10.098, 20.128], [9.516, 6.048, 23.748], [4.292, 6.237, 19.668], [2.403, 3.835, 18.322], [5.922, 8.647, 16.103], [7.777, 4.74, 18.326], [4.308, 7.633, 17.883], [2.52, 3.241, 23.788], [7.77, 0.836, 21.777], [9.422, 8.989, 18.451], [4.274, 6.091, 21.782], [0.758, 0.839, 21.782], [2.001, 5.74, 14.38], [6.019, 4.68, 22.264], [0.764, 8.811, 21.982], [7.769, 6.089, 21.786], [7.85, 7.802, 18.038], [4.265, 8.81, 21.976], [9.514, 3.24, 23.796], [9.32, 2.142, 14.161], [9.786, 3.834, 18.463], [4.268, 7.342, 23.369], [6.104, 8.889, 18.318], [0.766, 7.344, 23.376], [9.516, 4.681, 22.272], [6.6, 2.144, 17.099], [6.017, 0.797, 23.728], [7.766, 7.341, 23.372], [4.265, 0.836, 21.776], [2.746, -0.255, 20.022], [7.768, 8.808, 21.978], [6.018, 6.046, 23.742], [2.703, 9.082, 18.428], [0.765, 2.093, 23.366], [3.964, 2.553, 18.644], [6.017, 9.924, 22.259], [0.768, 6.091, 21.79], [9.514, 8.492, 23.8], [2.515, 9.928, 22.265], [6.014, 3.239, 23.789], [7.792, 6.268, 19.651], [0.812, 8.284, 18.446], [10.838, 1.026, 15.001], [9.526, 4.915, 20.168], [2.514, 0.801, 23.733], [9.514, 9.928, 22.266], [5.911, 3.766, 18.277], [2.519, 4.681, 22.266], [0.874, 2.759, 18.841], [9.512, 0.798, 23.739], [9.084, 10.124, 20.11], [9.859, 0.582, 17.653], [10.564, 3.663, 14.057], [0.871, 4.676, 15.18], [4.284, 4.996, 18.07], [10.878, 0.065, 16.388], [8.092, 1.421, 16.89], [7.981, 8.947, 14.392], [4.442, 7.731, 16.068], [10.305, 5.794, 15.732], [0.942, 7.717, 14.762], [4.498, 10.181, 18.107], [7.018, 4.037, 11.624], [3.788, 7.17, 12.632], [1.796, 3.815, 16.35], [7.73, 0.927, 19.874], [2.691, 7.499, 19.828], [2.981, 8.47, 15.757], [0.731, 5.314, 18.229], [6.371, 4.352, 14.592], [2.667, 4.292, 12.2], [10.082, 9.009, 16.229], [2.552, 4.942, 20.101], [8.692, 2.161, 19.335], [6.278, 4.544, 16.239], [7.604, 3.253, 14.251], [4.513, 6.288, 15.244]]}, "run_times": ["melt and quench of 2 cells with the learned potential PET-MAD, 64 runs (169 atoms): 3,159 to 12,857 s each on 4 vCPUs (AMD EPYC, Intel Xeon).", "r²SCAN relaxation, 128 runs (169 atoms): 112 to 1,063 s each on 16 vCPUs (AMD EPYC, Intel Xeon).", "HSE06 single point, 4 runs (169 atoms): 953 to 1,256 s each on 16 vCPUs (AMD EPYC, Intel Xeon)."]}